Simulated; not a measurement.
{"formula": "La2Co2Ge2C", "space_group": "C2/m", "property": "band gap", "method": {"name": "HSE06, without phonons or spin–orbit coupling", "program": "dft", "known_error": "In our tests HSE06 closed several narrow gaps, of up to 0.3 eV, and an optical one of 0.75 eV. A zero can also be false where the real crystal has a lower symmetry."}, "notes": ["The remaining notes are on the crystal's structure and ground state.", "r²SCAN can give a metal moments that are too large, or that the real one lacks, and can choose the wrong order."], "values": {"band_gap_eV": 0.0, "sizes_of_the_largest_moments_within_atomic_spheres_μB": {"Co": 1.54}}, "structure": {"cell": {"a": 11.177, "b": 4.077, "c": 7.172, "beta": 127.87}, "sites": [["La", "4i", 0.4433, 0, 0.6988], ["Co", "4i", 0.1819, 0, 0.0718], ["Ge", "4i", 0.1849, 0, 0.7424], ["C", "2a", 0, 0, 0]], "relaxed_in": "r²SCAN", "starting_structure": "a calculated one from the Alexandria database"}, "ground_state": {"method": "r²SCAN", "program": "dft", "energy_above_hull_meV_per_atom": 0, "band_gap_eV": 0.0, "magnetic_order": "antiferromagnetic"}, "run_times": {"this_property": ["HSE06 single point with band energies (14 atoms, 72 k-points, bands at 16 k-points, spin-polarised): 44 min on 32 vCPUs (AMD EPYC).", "HSE06 single point (14 atoms, 72 k-points, spin-polarised): 9.2 min on 32 vCPUs (AMD EPYC).", "Together these used 28 vCPU-hours."]}}